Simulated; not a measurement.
{"formula": "MoS2", "space_group": "P6_3/mmc", "property": "point defect", "of": {"defect": "Sb on Mo's site"}, "method": {"name": "HSE06 supercell at one k-point, with the atoms relaxed from where r²SCAN+rVV10 left them after a search in PBEsol, and corrected for its size, with r²SCAN+rVV10's changes of energy in a larger supercell of 114 atoms", "program": "VASP 6.6.1, with our DFT code for the band gap and the permittivities, our DFT code for the step to the valence-band top and the gap's change on relaxing, and pydefect 0.10.1 for the correction", "known_error": "This sort of defect wasn't checked systematically, but donors' levels deeper than 0.1 eV were 0.3 eV from measured ones on average, and anion vacancies' 0.5 eV; those tests had no larger supercell and no relaxation in the hybrid. This method failed a later check on impurities of many sorts, though it would have passed without the cases in Ge. It missed 11 of 52 measured levels, and we allowed at most a fifth. With each missed one put at a band edge, it was off by 17% of the gap on average, and a guess of mid-gap by 24%. That leaves out 54 more, which it hadn't settled or hadn't been run for. Of the 33 in hosts other than Ge it missed 2, and was off by 9%, against that guess's 24%. Any check of this hybrid's levels against measurement, here or in the notes, used r²SCAN's step from the supercell's highest filled level to the valence-band top. None was repeated with the hybrid's own step, which is used here. That step is calculated in our DFT code, and is taken to be the same in VASP."}, "notes": ["Charges from +1 to −3 were calculated, in a supercell of 54 atoms whose images lie 9.5 Å apart. There, at one mean-value k-point, away from Γ, VASP relaxed 19 defect structures with PBEsol, and then, with r²SCAN+rVV10, the best at each charge that the defect held. A relaxation stops, often at its first step in the second functional, once it is predicted to gain under 4 meV more in the first or 8 meV in the second, and that gain is counted. One that runs out of steps may have up to 50 meV left. The size correction (after Kumagai and Oba) uses a static permittivity of 5.8 to 14.8 by axis.", "Only the nearest neighbours are listed, so longer bonds may be left out."], "caution": "The crystal's structure or ground state is in some doubt; see the notes after the results.", "values": {"host_band_gap_eV": 1.33, "stable_charges": [0, -1], "further_charges_may_be_stable": true, "transition_levels": [{"charges": "0/-1", "above_valence_band_eV": 0.23, "below_conduction_band_eV": 1.1}]}, "structure": {"cell": {"a": 3.173, "c": 12.435}, "sites": [["Mo", "2c", "1/3", "2/3", 0.25], ["S", "4f", "1/3", "2/3", 0.6249]], "relaxed_in": "r²SCAN+rVV10", "starting_structure": "a measured one from the Crystallography Open Database"}, "ground_state": {"method": "r²SCAN+rVV10", "program": "our DFT code", "energy_above_hull_meV_per_atom": 0, "magnetic_order": "none"}, "notes_on_the_results": {"notes": ["VASP then relaxed the perfect cell and five of the defect's structures in HSE06, on the same lattice but without dispersion forces. The perfect cell's atoms moved by up to 0.02 Å, which gained 0.19 eV, and the defect's structures were given the same moves beforehand. The valence-band top is the perfect cell's highest level, moved by HSE06's own step from its k-point to the true top. The gap of 1.33 eV is HSE06's by our DFT code on r²SCAN's structure, less the 0.14 eV by which relaxing narrowed it in the crystal's own cell. The step from the perfect cell's highest filled level to the valence-band top is 0.36 eV, by two HSE06 runs in our DFT code: the relaxed perfect supercell at its one k-point, and the crystal's own cell on a k-mesh, with its atoms given that part of the supercell's moves which keeps the crystal's symmetry. Having only one k-point shifts that level, usually downwards through the exact exchange, and counting the step from it cancels that error.", "With r²SCAN+rVV10, VASP also relaxed the states that are stable or nearly so in a larger supercell, of 114 atoms whose images lie 13.8 Å apart, and corrected them likewise. That changed their energies by −0.07 eV at 0, −0.30 eV at −1 and −0.31 eV at −2. HSE06 wasn't run in that cell, and its energies at those charges are given the same changes. A still larger cell might move a level by up to as much again, either way.", "Not every state passed its checks in the larger supercell: at a charge of +1, a carrier that was held in the first cell didn't stay localised there. So that cell gives no settled energy at a charge of +1. Any figure for that charge is only rough, and takes its change from the nearest states that passed, as −0.07 eV at +1.", "As the Fermi level rises through the gap, the defect's charge goes from 0 to −1. (0/−1) lies 0.23 eV above the valence-band top and 1.10 eV below the conduction-band bottom. It isn't known whether the defect can turn positive.", "At a charge of 0, with one unpaired electron and 74% of the atoms' spin on three Mo, it has 6 S at 2.47 to 2.53 Å, where Mo had 6 S at 2.39 Å. At a charge of −1, it has 6 S at 2.48 Å, where Mo had 6 S at 2.39 Å.", "The defect's own relaxation in HSE06 gained 0.01 eV at +1, 0.01 eV at 0, 0.01 eV at −1, 0.00 eV at −2 and 0.01 eV at −3.", "No figures are given for its capture of an electron at a charge of 0, since the larger supercell changed the energies of the two charges very unequally, but the atoms' relaxation between them was calculated only in the smaller one.", "The remaining notes are on the crystal's structure and ground state.", "At its size, the gap in r²SCAN+rVV10 is typically 20 to 40% too narrow, by our tests, and can be under half the real one."]}, "run_times": {"this_property": ["Our DFT code, r²SCAN single point, 2 runs (6 atoms): 4 s (98 k-points) and 9 s (432 k-points) on 4 vCPUs (Intel Xeon).", "Our DFT code, r²SCAN single point with band energies, 4 runs (6 atoms): from 7 s (98 k-points, bands at 8 k-points) to 11 s (98 k-points, bands at 79 k-points) on 4 vCPUs (Intel Xeon), summing to 34 s.", "Our DFT code, HSE06 single point with band energies (6 atoms, 243 k-points, bands at 4 k-points): 47 s on 16 vCPUs (Intel Xeon).", "Our DFT code, r²SCAN DFPT Γ-point phonons, permittivity and Born charges with their ground state (6 atoms, 243 k-points, further k-points of its own for the field's response): 12 s on 16 vCPUs (Intel Xeon).", "pydefect, finite-size charge corrections, 30 runs: 2 to 3 s each on 4 vCPUs (AMD EPYC), summing to 74 s.", "Our DFT code, HSE06 single point of the perfect supercell for the step to the valence-band top (54 atoms, 1 k-point): 14 s on 16 vCPUs (Intel Xeon).", "Our DFT code, HSE06 single point with band edges, on the relaxed atoms, for the step to the valence-band top (6 atoms, 162 k-points): 8 s on 16 vCPUs (Intel Xeon).", "Our DFT code, HSE06 single point with band edges for the step to the valence-band top (6 atoms, 162 k-points): 7 s on 16 vCPUs (Intel Xeon).", "Its runs, timed or not, include those on the perfect crystal, and the semilocal search for the defect's structures."]}}